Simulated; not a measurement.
{"formula": "Rh2RuIrSe8", "space_group": "P2/m", "property": "electric field gradients and quadrupole couplings", "method": {"name": "r²SCAN", "program": "dft", "known_error": "These runs use's own PAW data, which differ from the ground state's."}, "notes": ["The gradients are for atoms at rest. Vzz is the tensor's principal value of largest size. A coupling is the size of eQVzz/h, for the isotope's tabulated quadrupole moment Q (Stone, IAEA, INDC(NDS)-0833, 2021). A site's number counts its element's sites in the structure's order.", "Spin–orbit coupling is left out, which can move the gradients at and beside Ir. In our tests it moved some heavy elements' by next to nothing, and Bi's in Bi₂Se₃ by over half."], "caution": "Some of these results are doubtful; see the notes after them.", "structure": {"cell": {"a": 5.041, "b": 7.599, "c": 5.996, "beta": 90.27}, "sites": [["Rh", "2i", 0, 0.2489, 0], ["Ru", "1g", 0.5, 0, 0.5], ["Ir", "1h", 0.5, 0.5, 0.5], ["Se", "2m", 0.2887, 0, 0.8713], ["Se", "2n", 0.2848, 0.5, 0.8734], ["Se", "4o", 0.2202, 0.248, 0.372]], "relaxed_in": "r²SCAN", "starting_structure": "a calculated one from the Alexandria database"}, "values": {"sites": {"Rh": {"Vzz_1e21_V_per_m2": 4.94, "asymmetry": 0.56}, "Ru": {"Vzz_1e21_V_per_m2": -5.79, "asymmetry": 0.81, "isotope": "101Ru", "quadrupole_coupling_size_MHz": 64.4, "highest_NQR_line_MHz": 17.6}, "Ir": {"Vzz_1e21_V_per_m2": -10.9, "asymmetry": 0.34, "Vzz_axis": "along b", "isotope": "191Ir", "quadrupole_coupling_size_MHz": 214, "highest_NQR_line_MHz": 109}, "Se1": {"Vzz_1e21_V_per_m2": 22.4, "asymmetry": 0.06}, "Se2": {"Vzz_1e21_V_per_m2": 17.7, "asymmetry": 0.68}, "Se3": {"Vzz_1e21_V_per_m2": 13.5, "asymmetry": 0.93}}}, "ground_state": {"method": "r²SCAN", "program": "dft", "energy_above_hull_meV_per_atom": 71, "magnetic_order": "none"}, "notes_on_the_results": {"notes": ["By Löwdin's projections in the DFT code, Ir's d orbitals hold 7.93 electrons, and dxy + dx²−y² − (dxz + dyz)/2 − dz² is −0.03, with z along the axis of Vzz. These counts move charge from anions to cations, so they compare only between sites with like neighbours, and to about 0.03 electron. A positive imbalance makes Vzz more positive, but uneven p orbitals, which aren't counted, often outweigh it.", "The gradient at Ir is less sure than the known error says.", "At Rh, Ru, Se1, Se2 and Se3, a coarser mesh of k-points may change the gradient by up to a quarter, or by 0.04 × 10²¹ V/m² where it is small.", "Where the asymmetry is near 1, Vzz's sign and axis say little."]}, "run_times": {"this_property": ["r²SCAN single point with electric field gradients (12 atoms, 800 k-points): 86 s on 16 vCPUs (Intel Xeon).", "r²SCAN single point with electric field gradients on a coarser k-mesh as a check (12 atoms, 400 k-points): 2.4 min on 4 vCPUs (Intel Xeon).", "r²SCAN single point (12 atoms, 400 k-points): 24 s on 16 vCPUs (Intel Xeon).", "Together these used 39 vCPU-minutes."]}}